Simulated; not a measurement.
{"formula": "LaFeO3", "space_group": "Pnma", "property": "relaxed structure and ground state", "method": {"name": "r²SCAN", "program": "dft", "in_general": "The crystal is relaxed with density functional theory in a plane-wave PAW code, using r²SCAN, a meta-GGA functional, with spin. DFT starts from a learned potential's guess (PET-MAD or PET-OMat) where that lies near the starting structure, and from the starting structure too where the guess goes far. A few collinear magnetic orders are tried wherever a moment survives, and the relaxation keeps the starting symmetry unless such an order lowers it. All this is at 0 K, for perfectly ordered crystals, without zero-point energy, spin–orbit coupling, a Hubbard U or long-range dispersion forces."}, "structure": {"cell": {"a": 5.577, "b": 7.851, "c": 5.546}, "sites": [["La", "4c", 0.0329, 0.25, 0.493], ["Fe", "4a", 0, 0, 0], ["O", "4c", 0.4845, 0.25, 0.5755], ["O", "8d", 0.2154, 0.5402, 0.7163]], "relaxed_in": "r²SCAN", "starting_structure": "a measured one from the Crystallography Open Database", "before_relaxation": {"space_group": "Pnma", "cell": {"a": 5.565, "b": 7.852, "c": 5.555}, "sites": [["La", "4c", 0.0289, 0.25, 0.4933], ["Fe", "4a", 0, 0, 0], ["O", "4c", 0.486, 0.25, 0.5741], ["O", "8d", 0.2173, 0.5394, 0.7182]]}}, "values": {"volume_Å3_per_atom": 12.14, "density_g_per_cm3": 6.64, "formation_energy_eV_per_atom": -2.79, "cohesive_energy_eV_per_atom": 6.21, "band_gap_eV": 1.72, "least_direct_gap_eV": 1.72, "magnetic_order": "antiferromagnetic", "net_spin_moment_μB_per_formula_unit": 0.0, "largest_atomic_spin_moment_μB": 3.8}, "measured": ["Measured at 275 K: a = 5.565 Å, b = 7.852 Å and c = 5.555 Å (Dixon et al., Journal of Solid State Chemistry, 2015; COD 1561805). The relaxed volume is the same. In the measured cell, the relaxed fractional coordinates put every atom within 0.03 Å of its measured place."], "notes_on_the_results": {"notes": ["Relaxed LaFeO₃: space group Pnma, 20 atoms in the primitive cell, 12.14 Å³ per atom, 6.64 g/cm³", "Neighbours: La has 10 O at 2.41 to 3.16 Å [2 more O at 3.31 Å]. Fe has 6 O (2 at 2.00 and 4 at 2.01 Å) [FeO₆ octahedron]. O1 has 2 Fe at 2.01 Å (155° apart) and 4 La (2 at 2.41 to 2.56 and 2 at 3.09 to 3.16 Å). O2 has 2 Fe at 2.00 and 2.01 Å (156° apart) and 3 La (1 at 2.44, 1 at 2.65 and 1 at 2.79 Å). The shortest La–Fe distance is 3.26 Å, La–La 3.88 Å and Fe–Fe 3.93 Å.", "Formation energy: −2.790 eV per atom, from double hcp La (space group P6_3/mmc), ferromagnetic bcc Fe (space group Im-3m) and O₂ molecules.", "Magnetism: antiferromagnetic, with no net moment. Spins are opposed in all of the Fe–Fe pairs at 3.93 Å and in none at 5.55 Å. The spins form alternating (110) layers, 2.3 Å apart. The pairs that O bridges at over 140° are Fe–O–Fe at 3.93 Å (155 to 156°), all opposed. The moments within atomic spheres, whose radii are about 0.4 of each atom's shortest bond and so grow with it, are Fe ±3.80 μB.", "This is the lowest state found from 18 collinear starts. On the structure relaxed from parallel spins, rougher runs with fewer k-points give the states these energies in meV per Fe, by the share of Fe–Fe pairs that are opposed: this order (all at 3.95 Å, none at 5.56 Å and none at 5.58 Å), −300; 5/6 at 3.95 Å, none at 5.56 Å and half at 5.58 Å, −259; 2/3 at 3.95 Å, none at 5.56 Å and half at 5.58 Å, −215; 2/3 at 3.95 Å, none at 5.56 Å and all at 5.58 Å, −214; parallel, 0. With each relaxed and with the full k-points, this state lies 311 meV per Fe below parallel spins. The list leaves out further states, from −214 up. In the list, the state at 0 is a metal.", "Band gap (r²SCAN): 1.72 eV, direct, at the zone-boundary point k = (0, 0.5, 0.5). The conduction bands are as low at Γ, to within 0.01 eV. Here k is in the reciprocal axes of the conventional cell."]}, "run_times": {"this_calculation": ["r²SCAN single point, 5 runs (20 atoms): from 13 s (90 k-points, light settings) to 19 s (90 k-points, spin-polarised, light settings) on 4 vCPUs (AMD EPYC), summing to 78 s.", "r²SCAN single point, 19 runs (spin-polarised): from 6 s (20 atoms, 90 k-points, light settings) to 29 s (40 atoms, 45 k-points, light settings) on 16 vCPUs, summing to 4.3 min.", "r²SCAN single point (40 atoms, 48 k-points, spin-polarised, light settings): 4 s on one H100 GPU.", "r²SCAN relaxation (20 atoms, 150 k-points, spin-polarised, 5 steps): 12 s on 16 vCPUs (AMD EPYC).", "r²SCAN relaxation (20 atoms, 36 k-points, spin-polarised, 6 steps): 23 s on 4 vCPUs (AMD EPYC 9R45).", "r²SCAN single point with band energies, 4 runs (20 atoms, 150 k-points, spin-polarised): from 14 s (bands at 10 k-points) to 22 s (bands at 64 k-points) on 16 vCPUs (AMD EPYC), summing to 71 s.", "Together these used 98 vCPU-minutes and 4 s of an H100."]}}